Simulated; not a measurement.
{"formula": "Ca2Fe2C3", "space_group": "C2/m", "property": "relaxed structure and formation energy", "method": {"name": "r²SCAN", "program": "dft", "known_error": "On alloys and other crystals with few anions or none in our tests, it missed measured formation enthalpies by 0.05 eV per atom and volumes by 1.5% on average. Its competing phases and elements may have used any of our builds. Put on one zero, their energies agreed within 0.13 meV per atom in nine of ten, but about one magnetic run in fifty ended in another state."}, "notes": ["A learned potential took the relaxation's first steps, and DFT finished it. No distortion of lower symmetry was looked for, except any that an order of spins or orbitals brings, so the crystal may be unstable against one.", "The hull is built from a list of measured and predicted phases of these elements, in the same method. Most of those were relaxed by a learned potential and then loosely by DFT, which in a few left the potential's cell as it was.", "In our tests the cohesive energies of 22 transition metals missed by 0.4 eV per atom on average, and a compound carries its elements' errors in proportion.", "The states at the Fermi level are averaged over about 0.1 eV.", "A label such as C1 counts that element's sites, in the structure's order.", "Our list of phases has no other structure of this formula, so none was compared.", "r²SCAN puts the magnetic metals Cr, Fe and Co too low in energy beside many of their compounds, so one that has been made can seem unstable, most of all where that element is among its competing phases. In our tests, the formation energies of CoSb, Co₂P, Zr₂Co, HfCo₂, FeGe, FeSi and Cr₃Si lay about 0.1 to 0.2 eV per atom above measured ones, but those of Pt's alloys with Cr or Fe (CrPt₃, FePt, FePt₃ and Fe₃Pt) lay about as far below."], "values": {"formation_energy_eV_per_atom": 0.0, "energy_above_hull_meV_per_atom": 200, "cohesive_energy_eV_per_atom": 5.19, "band_gap_eV": 0.0, "states_at_fermi_level_per_eV_per_atom": 0.31, "unenhanced_sommerfeld_coefficient_mJ_per_K2_per_mol_of_atoms": 0.74, "density_g_per_cm3": 4.32, "volume_Å3_per_atom": 12.5, "magnetic_order": "none", "dimensions_of_bonding": 3, "is_polar": false, "nearest_neighbours_Å": {"Fe–C": 1.74, "Ca–C": 2.49}, "neighbours": {"Ca": "7 C at 2.49 to 2.93 Å [1 more C at 3.39 Å]", "Fe": "4 C (1 at 1.74, 2 at 1.91 and 1 at 1.94 Å) and 2 Fe at 2.46 Å [FeC₄ tetrahedron, uneven bonds, angles 101 to 123°]", "C1": "2 Fe at 1.74 Å (180° apart) and 4 Ca at 2.49 Å", "C2": "3 Fe (2 at 1.91 and 1 at 1.94 Å) and 5 Ca (1 at 2.72, 2 at 2.84 and 2 at 2.93 Å)"}, "shortest_distances_of_other_pairs_Å": {"Ca–Fe": 3.0, "Ca–Ca": 3.02}, "lowest_mixture_of_other_formulas": [{"formula": "Ca2C3", "space_group": "C2/m", "share_of_atoms": 0.714, "formation_energy_eV_per_atom": -0.28, "structure_is_from": "our own calculations"}, {"formula": "Fe", "share_of_atoms": 0.286}], "energy_above_that_mixture_meV_per_atom": 200}, "structure": {"cell": {"a": 9.951, "b": 3.367, "c": 6.27, "beta": 123.58}, "sites": [["Ca", "4i", 0.431, 0, 0.6623], ["Fe", "4i", 0.1972, 0, 0.0784], ["C", "2a", 0, 0, 0], ["C", "4i", 0.2032, 0, 0.7745]], "relaxed_in": "r²SCAN", "before_relaxation": {"source": "a calculated one from the Alexandria database", "space_group": "C2/m", "cell": {"a": 10.043, "b": 3.392, "c": 6.311, "beta": 123.77}, "sites": [["Ca", "4i", 0.4307, 0, 0.6632], ["Fe", "4i", 0.198, 0, 0.0795], ["C", "2a", 0, 0, 0], ["C", "4i", 0.2024, 0, 0.7732]]}}, "notes_on_the_results": {"notes": ["Through its 7 C, Ca shares faces with 3 Ca, edges with 5 Ca and 6 Fe, and corners with 6 Ca and 7 Fe. Through its 4 C, Fe shares edges with 6 Ca and 2 Fe, and corners with 7 Ca and 3 Fe (Fe–C–Fe 123 to 180°).", "The formation energy is relative to fcc Ca, ferromagnetic bcc Fe and graphite.", "No lower state came from starting with parallel or opposed spins."]}, "run_times": {"relaxation_and_ground_state": ["The learned potential PET-OMat, first guess at the structure, which DFT may not use (7 atoms): 8 s on 4 vCPUs (AMD EPYC).", "r²SCAN single point, 14 runs (7 atoms): from 11 s (450 k-points, light settings) to 51 s (432 k-points, spin-polarised, light settings) on 4 vCPUs (Intel Xeon), summing to 5.3 min.", "r²SCAN single point, 11 runs: from 7 s (7 atoms, 1,080 k-points) to 23 s (14 atoms, 240 k-points, spin-polarised, light settings) on 16 vCPUs, summing to 2.1 min.", "r²SCAN relaxation, 5 runs: from 8 s (7 atoms, 450 k-points, 6 steps) to 29 s (7 atoms, 432 k-points, spin-polarised, 9 steps) on 16 vCPUs (AMD EPYC), summing to 1.9 min.", "r²SCAN single point with band energies (7 atoms, 540 k-points, bands at 614 k-points): 9 s on 16 vCPUs (AMD EPYC).", "Together these used 88 vCPU-minutes."]}}